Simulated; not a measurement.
{"formula": "Ba2Zn3", "space_group": "Cmce", "property": "electric field gradients and quadrupole couplings", "method": {"name": "r²SCAN", "program": "dft", "known_error": "In our tests on 74 crystals, 83 quadrupole couplings of various elements lay typically 10% from the measured ones, and within 25% four times in five, though small ones can be far off."}, "notes": ["The gradients are for atoms at rest. Vzz is the tensor's principal value of largest size. A coupling is the size of eQVzz/h, for the isotope's tabulated quadrupole moment Q (Stone, IAEA, INDC(NDS)-0833, 2021). A site's number counts its element's sites in the structure's order."], "caution": "Some of these results are doubtful; see the notes after them.", "values": {"sites": {"Ba": {"Vzz_1e21_V_per_m2": -10.2, "asymmetry": 0.58, "isotope": "137Ba", "quadrupole_coupling_size_MHz": 58.2, "highest_NQR_line_MHz": 30.7}, "Zn1": {"Vzz_1e21_V_per_m2": 2.69, "asymmetry": 0.78, "Vzz_axis": "along a", "isotope": "67Zn", "quadrupole_coupling_size_MHz": 7.93, "highest_NQR_line_MHz": 2.17}, "Zn2": {"Vzz_1e21_V_per_m2": 1.21, "asymmetry": 0.11, "Vzz_axis": "along b", "isotope": "67Zn", "quadrupole_coupling_size_MHz": 3.58, "highest_NQR_line_MHz": 1.07}}}, "structure": {"cell": {"a": 5.376, "b": 11.822, "c": 8.862}, "sites": [["Ba", "8f", 0, 0.1662, 0.4004], ["Zn", "4a", 0, 0, 0], ["Zn", "8e", 0.25, 0.4188, 0.25]], "relaxed_in": "r²SCAN", "starting_structure": "a calculated one from the Alexandria database"}, "ground_state": {"method": "r²SCAN", "program": "dft", "energy_above_hull_meV_per_atom": 62, "magnetic_order": "none"}, "notes_on_the_results": {"notes": ["At Ba, a coarser mesh of k-points may change the gradient by up to a quarter, or by 0.04 × 10²¹ V/m² where it is small.", "The remaining notes are on the crystal's structure and ground state.", "The crystal lies 62 meV per atom above another structure of this formula, one from Alexandria in space group Immm."]}, "run_times": {"this_property": ["r²SCAN single point with electric field gradients, 2 runs (10 atoms): 32 s (800 k-points) and 45 s (1,350 k-points) on 16 vCPUs (Intel Xeon)."]}}